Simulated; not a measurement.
{"formula": "C12H22Br2MgN10O6", "space_group": "P-1", "property": "Bader charges", "method": {"name": "r²SCAN+rVV10, with Bader's analysis of the density", "program": "our DFT code", "known_error": "In our tests on over 100 crystals, our DFT code's and VASP's mean charges of an element differed by 0.01 e in the median, and by about 0.3 e at most, in perchlorates, where our DFT code's match a calculation with all the electrons."}, "notes": ["Sites are numbered by element in the order of the structure's list, and are given only where an element's atoms differ by 0.05 e or more.", "A Bader charge is not an oxidation state: in a salt it's usually smaller, and in an alloy it also counts how the atoms share the space.", "Our own script averages the atoms' charges, and gives any maximum of the density on a bond between two like atoms of a non-metal or metalloid to those atoms.", "The remaining notes are on the crystal's structure and ground state.", "In a crystal of molecules, the gap in r²SCAN+rVV10 was typically 35 to 45% narrower than by G₀W₀ in our tests."], "values": {"mean_charges_e": {"Mg": 1.78, "C": 0.36, "O": -1.3, "N": -0.64, "H": 0.44, "Br": -0.73}, "charges_of_unlike_sites_e": {"C1": 0.49, "C2": 0.04, "C3": 1.05, "C4": 0.0, "C5": 0.52, "C6": 0.06, "N1": -0.13, "N2": -0.2, "N3": -0.75, "N4": -0.75, "N5": -1.36, "H1": 0.64, "H2": 0.17, "H3": 0.61, "H4": 0.12, "H5": 0.63, "H6": 0.6, "H7": 0.63, "H8": 0.5, "H9": 0.6, "H10": 0.12, "H11": 0.16}, "mean_basin_volumes_Å3": {"Mg": 4.6, "C": 9.6, "O": 19.2, "N": 13.2, "H": 3.5, "Br": 43.4}}, "structure": {"cell": {"a": 6.992, "b": 8.783, "c": 9.418, "alpha": 94.17, "beta": 90.18, "gamma": 111.11}, "sites": [["Mg", "1a", 0, 0, 0], ["C", "2i", 0.1915, 0.4764, 0.3265], ["C", "2i", 0.2423, 0.5097, 0.47], ["C", "2i", 0.3337, 0.0815, 0.5329], ["C", "2i", 0.3983, 0.6545, 0.5167], ["C", "2i", 0.4494, 0.7254, 0.276], ["C", "2i", 0.4951, 0.2348, 0.5806], ["O", "2i", 0.0549, 0.1845, 0.8653], ["O", "2i", 0.2318, 0.9424, 0.9019], ["O", "2i", 0.2174, 0.1641, 0.1454], ["N", "2i", 0.1018, 0.8449, 0.5319], ["N", "2i", 0.1177, 0.8913, 0.4019], ["N", "2i", 0.2369, 0.9622, 0.6167], ["N", "2i", 0.2626, 0.0395, 0.3985], ["N", "2i", 0.2965, 0.585, 0.2357], ["H", "2i", 0.0039, 0.1714, 0.7651], ["H", "2i", 0.0719, 0.3667, 0.2815], ["H", "2i", 0.1232, 0.3016, 0.8888], ["H", "2i", 0.1582, 0.4222, 0.5434], ["H", "2i", 0.2353, 0.9449, 0.7962], ["H", "2i", 0.2515, 0.8416, 0.921], ["H", "2i", 0.2433, 0.126, 0.2376], ["H", "2i", 0.2634, 0.5609, 0.1269], ["H", "2i", 0.3531, 0.2255, 0.112], ["H", "2i", 0.4359, 0.6825, 0.6296], ["H", "2i", 0.4776, 0.1979, 0.8081], ["Br", "2i", 0.2919, 0.584, 0.8932]], "relaxed_in": "r²SCAN+rVV10", "starting_structure": "a measured one from the Crystallography Open Database"}, "ground_state": {"method": "r²SCAN+rVV10", "program": "our DFT code", "energy_above_hull_meV_per_atom": 198, "magnetic_order": "none"}, "notes_on_the_results": {"notes": ["The remaining notes are on the crystal's structure and ground state.", "Its volume ends 6% smaller than in the measured structure from which it began. The calculation leaves out thermal and zero-point expansion."]}, "run_times": {"this_property": ["Our DFT code, r²SCAN+rVV10 single point with Bader charges (53 atoms, 72 k-points): 30 s on 16 vCPUs (AMD EPYC)."]}}